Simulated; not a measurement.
{"material": "amorphous Zr₀.₆Mg₀.₄O₁.₆ on GaN", "family": "amorphous insulators on GaN and silicon carbide", "design": {"channel": "GaN", "host": "Zr", "guest": "Mg", "share": 0.4, "nitrogen": 0}, "what": "one cell of amorphous Zr₀.₆Mg₀.₄O₁.₆", "formula": "Mg16Zr24O64", "method": "Quenched from the melt with the learned potential PET-MAD, which also gave the vibrations, and relaxed with its cell in r²SCAN (our DFT code). The gap with vibrations is from one snapshot, so its difference from the gap at rest is noisy. A gap is at Γ. It passes over one filled level for every 20 anions, and up to as many empty ones that are spread over fewer than ten atoms. The optical permittivity is from r²SCAN in VASP.", "check_against_measurements": {"summary": "Barriers for holes were compared with 18 photoemission values from three groups, mostly of simple oxides on GaN. A change of insulator within one group's values was 0.63 eV off, against 1.03 eV for predicting no change, but among the metal oxides alone it was hardly better than predicting no change. Barriers for electrons failed the same check (1.6 eV off, no better than no change), and oxynitrides, the interface's own dipole and the other properties are unchecked.", "properties": {"barrier for holes": {"bar": "missed, with an error in a change of 0.63 eV, where 0.5 was allowed and predicting no change gives 1.03", "least_change_taken_as_resolved": "0.65 eV"}}, "failed": {"barrier for electrons": "an error in a change of 1.63 eV, against a bar of 0.50 and 1.60 for predicting no change"}}, "known_limit": "Against 12 measured cases on GaN and SiC, ten of this method's conduction edges were within about 0.8 eV, as often high as low. MgO's was about 3 eV too low, and that of an oxide of Al and Ti 1.5 eV too high. So a change in the barrier for electrons between insulators was no better than predicting none.", "caveats": ["By our own rule, a cell is partly crystallised if its cations' strongest Bragg peak is over half a perfect crystal's. Glassy ones have 0.15 to 0.4 of it, and some lie between.", "The hybrid's gaps of these glasses can miss those of real films by about 2 eV either way. Silica's is 9.9 eV against a measured 8.9 (Afanas'ev and Stesmans, 2000), and MgO's barriers on GaN are 2.3 eV for holes and 0.1 for electrons, against a measured 1.2 and 2.8 (Supardan and colleagues, 2019)."], "quench_ps": 14.1, "partly_crystallised": false, "density_g_cm3": 4.669, "optical_permittivity_zz": 4.109, "gap_ev": {"r2scan": 4.202, "hse06": 5.298, "dielectric_dependent_pbe0": 6.004, "dielectric_dependent_pbe0_with_vibrations": 5.745}, "cations": {"Mg": {"anions_around": 5.125, "median_bond_angstrom": 2.054}, "Zr": {"anions_around": 6.333, "median_bond_angstrom": 2.125}}, "largest_force_left_ev_angstrom": 0.027, "structure_from_learned_potential": {"lattice_angstrom": [[10.886, 0.0, 0.0], [0.0, 10.886, 0.0], [0.0, 0.0, 10.886]], "sites_fractional": [["O", 0.3266, 0.5624, 0.3944], ["O", 0.5891, 0.1042, 0.0938], ["O", 0.916, 0.2718, 0.843], ["O", 0.019, 0.8711, 0.3532], ["O", 0.3917, 0.4005, 0.0805], ["O", 0.8327, 0.7991, 0.5278], ["Zr", 0.3117, 0.1609, 0.7214], ["Zr", 0.4827, 0.6719, 0.7201], ["Zr", 0.4266, 0.7345, 0.3729], ["O", 0.1266, 0.3475, 0.1156], ["Zr", 0.3165, 0.408, 0.4826], ["O", 0.3299, 0.1573, 0.1246], ["O", 0.352, 0.0529, 0.8708], ["Zr", 0.0719, 0.2048, 0.5162], ["Zr", 0.5181, 0.3677, 0.7113], ["O", 0.0748, 0.664, 0.9442], ["Mg", 0.4769, 0.9697, 0.5526], ["Zr", 0.8001, 0.9846, 0.5082], ["O", 0.34, 0.6295, 0.8597], ["O", 0.682, 0.711, 0.7136], ["Mg", 0.6775, 0.1284, 0.7182], ["Mg", 0.7957, 0.7971, 0.2317], ["Zr", 0.9889, 0.8251, 0.9992], ["O", 0.7784, 0.9713, 0.3233], ["O", 0.8796, 0.5603, 0.5895], ["O", 0.87, 0.0079, 0.6809], ["Mg", 0.0016, 0.5984, 0.794], ["O", 0.3803, 0.8768, 0.0198], ["O", 0.4416, 0.6704, 0.2058], ["O", 0.1929, 0.5879, 0.157], ["Mg", 0.2463, 0.5057, 0.7569], ["O", 0.805, 0.4093, 0.3675], ["O", 0.3491, 0.3214, 0.3078], ["O", 0.74, 0.2391, 0.5824], ["Zr", 0.6485, 0.3157, 0.4367], ["O", 0.9774, 0.3404, 0.6023], ["Mg", 0.5308, 0.7596, 0.0862], ["O", 0.1498, 0.8527, 0.1145], ["O", 0.5891, 0.1813, 0.3257], ["Mg", 0.2136, 0.9528, 0.4621], ["O", 0.6439, 0.3589, 0.0827], ["O", 0.8047, 0.792, 0.9391], ["O", 0.5481, 0.7542, 0.9025], ["Zr", 0.7206, 0.5008, 0.2166], ["Zr", 0.9732, 0.0214, 0.2744], ["Mg", 0.7868, 0.8615, 0.7625], ["Mg", 0.5995, 0.0038, 0.2675], ["O", 0.1213, 0.6008, 0.6596], ["O", 0.6673, 0.9962, 0.8547], ["O", 0.9577, 0.7777, 0.7479], ["Zr", 0.0398, 0.9567, 0.7453], ["O", 0.6819, 0.3068, 0.8082], ["Zr", 0.1979, 0.2354, 0.2416], ["Zr", 0.0521, 0.5141, 0.0585], ["O", 0.8745, 0.4492, 0.0944], ["O", 0.4966, 0.1753, 0.7145], ["O", 0.4779, 0.3254, 0.5252], ["O", 0.3932, 0.5139, 0.6439], ["O", 0.4426, 0.8581, 0.7052], ["O", 0.1268, 0.3457, 0.4001], ["O", 0.2554, 0.8039, 0.3734], ["O", 0.5667, 0.5239, 0.8252], ["Zr", 0.0211, 0.7182, 0.5624], ["Mg", 0.4374, 0.4976, 0.9436], ["O", 0.1192, 0.4415, 0.8828], ["O", 0.0885, 0.0966, 0.1343], ["O", 0.2244, 0.3168, 0.6326], ["Zr", 0.7436, 0.0056, 0.0304], ["O", 0.6621, 0.4654, 0.5949], ["Mg", 0.9693, 0.4603, 0.4465], ["Zr", 0.2407, 0.0151, 0.0235], ["O", 0.4913, 0.9086, 0.3806], ["Zr", 0.1172, 0.726, 0.2642], ["O", 0.9358, 0.9921, 0.9129], ["O", 0.8391, 0.5093, 0.8443], ["O", 0.6441, 0.9996, 0.5887], ["O", 0.834, 0.1726, 0.0591], ["Zr", 0.7095, 0.6392, 0.9005], ["O", 0.6605, 0.6148, 0.0757], ["O", 0.1516, 0.8962, 0.8896], ["Mg", 0.2553, 0.3188, 0.9783], ["O", 0.5699, 0.4261, 0.293], ["Zr", 0.5062, 0.2625, 0.1696], ["O", 0.1651, 0.1766, 0.9048], ["O", 0.5304, 0.6876, 0.5278], ["O", 0.9256, 0.1201, 0.4363], ["O", 0.725, 0.656, 0.3332], ["O", 0.0409, 0.6208, 0.4011], ["Zr", 0.7895, 0.33, 0.9711], ["Mg", 0.9969, 0.1528, 0.9781], ["Zr", 0.7185, 0.6463, 0.5264], ["Mg", 0.0777, 0.2937, 0.7753], ["O", 0.1092, 0.8806, 0.5885], ["Mg", 0.3545, 0.5092, 0.22], ["O", 0.9583, 0.6899, 0.1528], ["O", 0.6526, 0.878, 0.1377], ["O", 0.1066, 0.1221, 0.6792], ["O", 0.1489, 0.0984, 0.3685], ["Zr", 0.4888, 0.9301, 0.8668], ["Mg", 0.2466, 0.7435, 0.9655], ["O", 0.893, 0.9258, 0.1323], ["Zr", 0.8171, 0.3868, 0.6843], ["O", 0.3683, 0.3528, 0.8312], ["O", 0.32, 0.0549, 0.5719]]}, "structure_after_r2scan": {"lattice_angstrom": [[10.982, 0.021, -0.168], [0.021, 10.751, -0.066], [-0.168, -0.066, 10.853]], "sites_fractional": [["O", 0.3255, 0.5678, 0.3918], ["O", 0.5859, 0.099, 0.0884], ["O", 0.9142, 0.2705, 0.8484], ["O", 0.0235, 0.8705, 0.3546], ["O", 0.3884, 0.3983, 0.0773], ["O", 0.831, 0.8045, 0.526], ["Zr", 0.3129, 0.1642, 0.723], ["Zr", 0.4832, 0.6752, 0.7202], ["Zr", 0.4293, 0.7374, 0.3716], ["O", 0.1184, 0.3441, 0.1121], ["Zr", 0.3157, 0.4131, 0.4801], ["O", 0.3295, 0.1541, 0.131], ["O", 0.3494, 0.056, 0.8721], ["Zr", 0.0818, 0.2082, 0.5184], ["Zr", 0.5185, 0.3671, 0.7077], ["O", 0.0745, 0.6623, 0.9429], ["Mg", 0.4761, 0.9819, 0.5522], ["Zr", 0.7981, 0.9978, 0.5109], ["O", 0.3453, 0.6273, 0.8612], ["O", 0.683, 0.7102, 0.7136], ["Mg", 0.6775, 0.1263, 0.7201], ["Mg", 0.7994, 0.7973, 0.2382], ["Zr", 0.9932, 0.8257, 0.0018], ["O", 0.7803, 0.9768, 0.3249], ["O", 0.8789, 0.5607, 0.5892], ["O", 0.8699, 0.0132, 0.6859], ["Mg", 0.0023, 0.5972, 0.7891], ["O", 0.3823, 0.8771, 0.0177], ["O", 0.4405, 0.6711, 0.2033], ["O", 0.1902, 0.5809, 0.1588], ["Mg", 0.2473, 0.5043, 0.7545], ["O", 0.8023, 0.4057, 0.3657], ["O", 0.346, 0.3269, 0.3064], ["O", 0.741, 0.2296, 0.576], ["Zr", 0.6459, 0.3173, 0.4346], ["O", 0.9776, 0.3388, 0.6068], ["Mg", 0.5298, 0.7583, 0.0839], ["O", 0.1548, 0.8481, 0.1169], ["O", 0.5854, 0.1788, 0.3242], ["Mg", 0.2084, 0.9516, 0.4648], ["O", 0.6374, 0.3551, 0.0754], ["O", 0.8058, 0.7952, 0.9403], ["O", 0.5519, 0.7583, 0.8998], ["Zr", 0.7173, 0.4984, 0.2143], ["Zr", 0.9741, 0.0237, 0.2794], ["Mg", 0.7852, 0.8639, 0.7597], ["Mg", 0.5995, 0.001, 0.2654], ["O", 0.1213, 0.6029, 0.6576], ["O", 0.6685, 0.9959, 0.8555], ["O", 0.9566, 0.78, 0.7472], ["Zr", 0.039, 0.9599, 0.7493], ["O", 0.6828, 0.3047, 0.8018], ["Zr", 0.1954, 0.2366, 0.2416], ["Zr", 0.0461, 0.515, 0.0577], ["O", 0.8686, 0.4486, 0.0941], ["O", 0.4971, 0.1695, 0.711], ["O", 0.4773, 0.3257, 0.522], ["O", 0.3926, 0.5157, 0.642], ["O", 0.4416, 0.8625, 0.7055], ["O", 0.1256, 0.3498, 0.3989], ["O", 0.2588, 0.8057, 0.376], ["O", 0.5692, 0.5232, 0.8226], ["Zr", 0.0182, 0.7223, 0.5615], ["Mg", 0.4476, 0.4936, 0.9453], ["O", 0.1228, 0.4399, 0.8793], ["O", 0.0881, 0.0936, 0.1389], ["O", 0.2266, 0.3191, 0.6286], ["Zr", 0.7467, 0.9984, 0.032], ["O", 0.664, 0.4617, 0.5918], ["Mg", 0.9673, 0.4601, 0.4472], ["Zr", 0.2411, 0.015, 0.0245], ["O", 0.4931, 0.9119, 0.3799], ["Zr", 0.1224, 0.7219, 0.2673], ["O", 0.9391, 0.9923, 0.9178], ["O", 0.8414, 0.5109, 0.8422], ["O", 0.645, 0.9932, 0.5919], ["O", 0.8316, 0.1698, 0.0622], ["Zr", 0.7124, 0.6404, 0.9], ["O", 0.6545, 0.6109, 0.0705], ["O", 0.1513, 0.8939, 0.8913], ["Mg", 0.2497, 0.3251, 0.976], ["O", 0.5682, 0.4238, 0.2872], ["Zr", 0.5036, 0.2579, 0.1657], ["O", 0.1616, 0.1747, 0.9131], ["O", 0.5322, 0.6863, 0.527], ["O", 0.9323, 0.1224, 0.4426], ["O", 0.7244, 0.6554, 0.3316], ["O", 0.0386, 0.6213, 0.4008], ["Zr", 0.7842, 0.3255, 0.9714], ["Mg", 0.9967, 0.1561, 0.9871], ["Zr", 0.7187, 0.6497, 0.5271], ["Mg", 0.0723, 0.2889, 0.781], ["O", 0.1085, 0.8828, 0.5928], ["Mg", 0.3549, 0.5077, 0.2188], ["O", 0.963, 0.685, 0.151], ["O", 0.6561, 0.8735, 0.1392], ["O", 0.1101, 0.1248, 0.6843], ["O", 0.1492, 0.1009, 0.3701], ["Zr", 0.4891, 0.9363, 0.8699], ["Mg", 0.2483, 0.7413, 0.9634], ["O", 0.8952, 0.9218, 0.1367], ["Zr", 0.8179, 0.3846, 0.6829], ["O", 0.3718, 0.3486, 0.8274], ["O", 0.3155, 0.0598, 0.5691]]}, "run_times": ["r²SCAN and HSE06 on the channel's crystal in our DFT code (4 atoms): 11 s on 16 vCPUs (Intel Xeon).", "melt, quench and vibrations of the glass with PET-MAD, 6 runs (104 atoms): 2,075 to 2,590 s each on 4 vCPUs (AMD EPYC).", "r²SCAN relaxation of the glass in our DFT code, 6 runs (104 atoms): 105 to 315 s each on 16 vCPUs (AMD EPYC, Intel Xeon).", "levels of the glass in our DFT code, once with HSE06 and twice with dielectric-dependent PBE0, 6 runs (104 atoms): 206 to 474 s each on 16 vCPUs (AMD EPYC, Intel Xeon).", "melt and quench of the insulator on the channel with PET-MAD, 10 runs (294 atoms): 621 to 2,118 s each on 16 vCPUs (AMD EPYC, Intel Xeon).", "r²SCAN relaxation of the stack in our DFT code, 10 runs (384 atoms): 362 to 664 s each on 16 vCPUs (AMD EPYC, Intel Xeon)."]}